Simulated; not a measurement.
{"subject": "2H-MoTe₂ with Fe on 4.17% of the Mo sites (5.4×10²⁰ cm⁻³)", "series": ["Dopants on 4.17% of the Mo sites of 2H-MoTe₂ (5.4×10²⁰ cm⁻³)", "Fe on Mo in 2H-MoTe₂"], "host": {"name": "2H-MoTe₂", "space_group": "P6_3/mmc", "conventional_vectors_ang": {"a": [3.542, 0.0, 0.0], "b": [-1.771, 3.068, 0.0], "c": [0.0, 0.0, 14.181]}, "about": "Its lattice was relaxed beforehand in our DFT code, with r²SCAN+rVV10. It's the bulk layered crystal, and not a monolayer. Where the cell has several layers, only one holds a dopant.", "conduction_edge_at": "0.58 of the way from Γ to K", "valence_edge_at": "Γ"}, "cell": {"about": "One neutral dopant in a periodic cell with the undoped lattice, so the dopants form an ordered array, all of them substitutional, with no pairs, clusters or compensating defects. It doesn't show whether so much can be dissolved, or how much of it would be active in a real sample. In particular, one neutral dopant can't form a negative DX centre by taking another's electron.", "formula": "Mo23Te48Fe", "nearest_dopants_apart_ang": 12.3, "vectors_ang": [[0.0, 12.271, 0.0], [-10.627, 6.135, 0.0], [0.0, 0.0, 14.181]]}, "structure": {"method": "r²SCAN+rVV10 in VASP 6.6.1 (our patched build), on a k-mesh of 3×3×3, through Γ, with our own optimiser. PBEsol first relaxed 6 starts with no symmetry in a cell of 72 atoms: the dopant on its site, with its neighbours moved out or in, with a bond broken in either of two ways, and shaken. r²SCAN+rVV10 then relaxed the lowest few there, each with the symmetry that it nearly had, and the best once more with no symmetry and a bond stretched. A form with less symmetry is taken only if it's lower by about 0.03 eV. In r²SCAN+rVV10, a dopant whose valence differs from the replaced atom's began with a moment, and unless one is given lost it, or was lower without it. A hybrid's own relaxation, which wasn't run, might trap a carrier that this leaves free.", "known_error": "The search can miss a lower form for a dopant with two or more spare electrons. ", "site": "Mo site, beside 6 Te", "point_group": "mm2", "keeps_the_site's_symmetry": false, "dopant's_move_ang": 0.14, "bonds_ang": ["Te 2.609", "Te 2.609", "Te 2.609", "Te 2.609", "Te 2.648", "Te 2.648"], "moment_bohr_magnetons": 2.0, "the_replaced_atom's_bonds_ang": ["Te 2.722", "Te 2.722", "Te 2.722", "Te 2.722", "Te 2.722", "Te 2.722"], "atoms_near_the_dopant_ang": ["Fe 0.000 0.000 0.000", "Te 0.140 1.962 1.714", "Te 0.140 1.962 -1.714", "Te -1.629 -1.103 1.714", "Te -1.629 -1.103 -1.714", "Te 1.792 -1.035 1.652", "Te 1.792 -1.035 -1.652", "Mo -1.655 3.062 0.000", "Mo -3.479 -0.098 0.000", "Mo 1.979 3.052 0.000", "Mo -1.653 -3.240 0.000", "Mo 3.740 -0.024 0.000", "Mo 1.891 -3.227 0.000"], "other_forms": [{"energy_over_it_eV": 0.07, "site": "Mo site, beside 6 Te", "point_group": "-6m2", "keeps_the_site's_symmetry": true, "dopant's_move_ang": 0.0, "bonds_ang": ["Te 2.623", "Te 2.623", "Te 2.623", "Te 2.623", "Te 2.623", "Te 2.623"], "moment_bohr_magnetons": 2.0}], "notes": ["Another site or form lies close, and the other methods might prefer it."]}, "lattice_strain": {"method": "r²SCAN+rVV10 in VASP 6.6.1 (our patched build): the doped cell's stress, less the undoped cell's and corrected for the plane waves' cutoff and the forces left on its atoms, over the host's stiffness. This is the strain that would free the cell, to first order, averaged over the dopant's orientations. It includes the free carriers' own effect. The bands below are at the undoped lattice, and the gap's further change is the undoped host's under this strain, in r²SCAN+rVV10.", "known_error": "Against measured lattices, for 17 dopants in Si, Ge, diamond, GaAs, GaSb and two oxides, the median error in the strain over the dopants' density was 0.25 Å³, or 9%, with every sign right, which passed our check. In those oxides, Nb's in SrTiO₃ was 1% too large, and Sn's in In₂O₃ 37% too small. It has no layered host.", "mean_linear_strain_percent": 0.013, "by_axis_percent": {"across c": 0.122, "along c": -0.204}, "linear_strain_over_the_dopants'_density_ang3": 0.25, "gap's_further_change_eV": -0.014}, "bands": {"method": "Each method is a self-consistent run in VASP 6.6.1 (our patched build) on the structure above, with a Gaussian smearing of 0.08 eV and no spin–orbit coupling. Our own script unfolds its orbitals by projecting them on the host's Bloch states. A doped cell's band edge is where most of the weight of the host's edge state has gone, so the dopant's own states may lie in the gap beyond it. Where the dopant splits degenerate states, an edge or valley is the mean of those that fold onto one k-point of the cell. Changes are from the same cell with no dopant, and an edge's own shift is against the mean potential at the cores of the host's atoms beyond the dopant's neighbours. A share on an atom is that of the weight within all the atoms' spheres. Carriers count as free where over half of their orbital (or 35%, if that gives a whole number of them) lies on the host's few states nearest the edge, or nearly all on its nearest dozen, and the edge itself holds some. Two filled orbitals that share one such state evenly count as one. The plane waves reach 430 eV, with the PAW files Fe_pv, Mo_sv and Te_GW. The array folds host states near the conduction edge onto each other, and the dopant's self-consistent potential mixes them. The scattering potential is the root-mean-square matrix element between those that first become nearly level, about 0.02 eV from the edge and 0.59 Å⁻¹ apart, times the cell's volume. Where a second band is nearly level at the same wavevector, the mean includes the element with it too, which may be zero by symmetry. In the Born approximation the rate of scattering between them goes as its square. It isn't a mobility, and says nothing of scattering between other states. It's left out where the dopant mixes them strongly with further levels. Levels are from the doped cell's valence edge, and their ranges are over the k-points that were run. The dopant's own are the states with over a quarter of their weight on it, within the energies that were looked at.", "known_error": "Which of a dopant's carriers are bound, and its own levels, weren't checked against measurements, and one dopant in a cell can't be a mixture of charge states. Mo on 6.25% of In₂O₃'s In sites has no free electrons here in HSE06, though measured Mo-doped films have 2 to 5×10²⁰ cm⁻³. In our tests on F in ZnO and Al in Si, a cutoff of 620 eV with finer grids moved the meta-GGAs' change of gap, Fermi level and mass by at most 1%. For Al in 54 atoms of Si, a finer k-mesh moved HSE06's by 3%, 1% and under 1%. The array's shape matters. For 147 dopants in two shapes of cell, scaled to one concentration, r²SCAN's change of gap differed by a median of 0.012 eV (28% of it), and for one in ten by over 0.04 eV, or more than its own size. ", "r²SCAN, a meta-GGA": {"k_mesh": "3×3×3, through Γ", "spin": "It was started with a moment, and the array's moments are all parallel. An edge's level is the two spins' mean.", "outcome": "It gives no free carriers.", "moment_bohr_magnetons": {"cell": 2.0, "in_the_dopant's_sphere": 2.27, "in_its_neighbours'": -0.34}, "undoped_gap_eV": 0.878, "gap_change_eV": -0.007, "conduction_edge": {"shift_eV": 0.015, "weight_kept_percent": 74, "on_the_dopant_percent": 7.4, "split_in_the_minority_spin_between": [{"shift_eV": -0.079, "weight_percent": 16}, {"shift_eV": -0.027, "weight_percent": 57}, {"shift_eV": 0.042, "weight_percent": 17}], "minority_spin_over_majority_eV": -0.053}, "valence_edge": {"shift_eV": 0.022, "weight_kept_percent": 68, "on_the_dopant_percent": 5.3, "split_in_the_majority_spin_between": [{"shift_eV": -0.255, "weight_percent": 25}, {"shift_eV": 0.039, "weight_percent": 67}], "minority_spin_over_majority_eV": -0.025}, "gap_between_the_cell's_filled_and_empty_bands_at_the_k_points_run_eV": 0.245, "next_valleys": [{"band": "conduction", "at": "K", "from_the_edge_when_undoped_eV": 0.139, "change_eV": -0.027}, {"band": "valence", "at": "K", "from_the_edge_when_undoped_eV": 0.071, "change_eV": 0.016}], "scattering_potential_for_electrons_eV_ang3": 85.0, "impurity_bands_in_the_gap": [{"spin": "majority", "mean_eV": 0.15, "range_eV": [0.11, 0.18], "filled_percent": 100, "on_the_dopant_percent": 5, "on_its_neighbours_percent": 12, "can_hold_electrons": 1}, {"spin": "majority", "mean_eV": 0.7, "range_eV": [0.43, 0.91], "filled_percent": 0, "on_the_dopant_percent": 17, "on_its_neighbours_percent": 36, "can_hold_electrons": 3}], "dopant's_own_levels": [{"shell": "d", "lies": "in the conduction band", "spin": "minority", "mean_eV": 0.95, "range_eV": [0.74, 1.08], "filled_percent": 0, "on_the_dopant_percent": 42}], "energies_looked_at_eV": [-1.2, 1.7], "notes": ["The cell's own gap is narrower than that between these edges, since other states lie between them."]}, "TASK, a meta-GGA made for band gaps": {"k_mesh": "3×3×3, through Γ", "spin": "It was started with a moment, and the array's moments are all parallel. An edge's level is the two spins' mean.", "outcome": "It gives no free carriers.", "moment_bohr_magnetons": {"cell": 2.0, "in_the_dopant's_sphere": 2.64, "in_its_neighbours'": -0.5}, "undoped_gap_eV": 1.085, "gap_change_eV": -0.039, "conduction_edge": {"shift_eV": -0.006, "weight_kept_percent": 62, "on_the_dopant_percent": 5.5, "split_in_the_majority_spin_between": [{"shift_eV": -0.432, "weight_percent": 7}, {"shift_eV": -0.011, "weight_percent": 48}, {"shift_eV": 0.109, "weight_percent": 35}], "minority_spin_over_majority_eV": -0.035}, "valence_edge": {"shift_eV": 0.033, "weight_kept_percent": 63, "on_the_dopant_percent": 5.1, "split_in_the_majority_spin_between": [{"shift_eV": -0.248, "weight_percent": 30}, {"shift_eV": 0.061, "weight_percent": 61}], "minority_spin_over_majority_eV": -0.047}, "gap_between_the_cell's_filled_and_empty_bands_at_the_k_points_run_eV": 0.323, "next_valleys": [{"band": "conduction", "at": "K", "from_the_edge_when_undoped_eV": 0.027, "change_eV": 0.0}, {"band": "valence", "at": "K", "from_the_edge_when_undoped_eV": 0.04, "change_eV": 0.023}], "impurity_bands_in_the_gap": [{"spin": "majority", "mean_eV": 0.18, "range_eV": [0.13, 0.21], "filled_percent": 100, "on_the_dopant_percent": 4, "on_its_neighbours_percent": 11, "can_hold_electrons": 1}, {"spin": "majority", "mean_eV": 0.71, "range_eV": [0.53, 0.88], "filled_percent": 0, "on_the_dopant_percent": 14, "on_its_neighbours_percent": 40, "can_hold_electrons": 3}], "dopant's_own_levels": [{"shell": "d", "lies": "in the conduction band", "spin": "minority", "mean_eV": 1.11, "range_eV": [0.88, 1.3], "filled_percent": 0, "on_the_dopant_percent": 43}], "energies_looked_at_eV": [-1.2, 1.9], "notes": ["The cell's own gap is narrower than that between these edges, since other states lie between them."]}, "LAK, a meta-GGA made for gaps and bonding": {"k_mesh": "3×3×3, through Γ", "spin": "It was started with a moment, and the array's moments are all parallel. An edge's level is the two spins' mean.", "outcome": "It gives no free carriers.", "moment_bohr_magnetons": {"cell": 2.0, "in_the_dopant's_sphere": 2.51, "in_its_neighbours'": -0.36}, "undoped_gap_eV": 0.941, "gap_change_eV": -0.001, "conduction_edge": {"shift_eV": 0.013, "weight_kept_percent": 79, "on_the_dopant_percent": 5.8, "split_in_the_majority_spin_between": [{"shift_eV": -0.305, "weight_percent": 11}, {"shift_eV": -0.003, "weight_percent": 50}, {"shift_eV": 0.099, "weight_percent": 19}, {"shift_eV": 0.16, "weight_percent": 10}], "minority_spin_over_majority_eV": -0.058}, "valence_edge": {"shift_eV": 0.015, "weight_kept_percent": 73, "on_the_dopant_percent": 4.3, "split_in_the_majority_spin_between": [{"shift_eV": -0.296, "weight_percent": 20}, {"shift_eV": 0.027, "weight_percent": 71}], "minority_spin_over_majority_eV": -0.017}, "gap_between_the_cell's_filled_and_empty_bands_at_the_k_points_run_eV": 0.396, "next_valleys": [{"band": "conduction", "at": "K", "from_the_edge_when_undoped_eV": 0.172, "change_eV": -0.023}, {"band": "valence", "at": "K", "from_the_edge_when_undoped_eV": 0.025, "change_eV": 0.014}], "impurity_bands_in_the_gap": [{"spin": "majority", "mean_eV": 0.12, "range_eV": [0.06, 0.15], "filled_percent": 100, "on_the_dopant_percent": 4, "on_its_neighbours_percent": 11, "can_hold_electrons": 1}, {"spin": "majority", "mean_eV": 0.73, "range_eV": [0.55, 0.9], "filled_percent": 0, "on_the_dopant_percent": 15, "on_its_neighbours_percent": 37, "can_hold_electrons": 3}], "dopant's_own_levels": [{"shell": "d", "lies": "in the conduction band", "spin": "minority", "mean_eV": 1.09, "range_eV": [0.92, 1.28], "filled_percent": 0, "on_the_dopant_percent": 40}], "energies_looked_at_eV": [-1.1, 1.8], "notes": ["The cell's own gap is narrower than that between these edges, since other states lie between them."]}, "no_result": {"HSE06": "It wasn't run in this cell."}, "agreement": "The methods agree on the number of free carriers. At the undoped lattice the gap changes by no more than 0.01 eV in r²SCAN and LAK, and narrows in TASK."}, "run_times": ["PBEsol relaxation of a doped cell in VASP, 6 runs (72 atoms): 1,683 to 4,841 s each on 16 vCPUs (AMD EPYC).", "r²SCAN+rVV10 relaxation of a doped cell in VASP, 7 runs (72 atoms): 3,001 to 11,165 s each on 32 vCPUs (AMD EPYC, Intel Xeon).", "r²SCAN bands of the doped cell in VASP (72 atoms): 3,363 s on 32 vCPUs (AMD EPYC).", "r²SCAN bands of the undoped cell in VASP (72 atoms): 1,180 s on 32 vCPUs (AMD EPYC).", "TASK bands of the doped cell in VASP (72 atoms): 3,915 s on 32 vCPUs (AMD EPYC).", "TASK bands of the undoped cell in VASP (72 atoms): 1,062 s on 32 vCPUs (AMD EPYC).", "LAK bands of the doped cell in VASP (72 atoms): 4,837 s on 32 vCPUs (AMD EPYC).", "LAK bands of the undoped cell in VASP (72 atoms): 1,433 s on 32 vCPUs (Intel Xeon).", "r²SCAN+rVV10 stress of the doped cell in VASP (72 atoms): 10,698 s on 32 vCPUs (AMD EPYC).", "r²SCAN+rVV10 stress of the undoped cell in VASP (72 atoms): 1,486 s on 32 vCPUs (AMD EPYC)."]}